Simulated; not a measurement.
{"formula": "K2AgCaCl5", "space_group": "Cmc2_1", "property": "relaxed structure and formation energy", "method": {"name": "r²SCAN+rVV10", "program": "dft"}, "notes": ["The hull is built from a list of measured and predicted phases of these elements, in the same method. Most of those were relaxed by a learned potential and then loosely by DFT, which in a few left the potential's cell as it was.", "In our tests the cohesive energies of 22 transition metals missed by 0.4 eV per atom on average, and a compound carries its elements' errors in proportion.", "A label such as K1 counts that element's sites, in the structure's order.", "The formation energy is relative to bcc K, fcc Ag, fcc Ca and Cl₂ molecules.", "Our list of phases has no other structure of this formula, so none was compared.", "r²SCAN+rVV10 puts Cu's and Ag's filled d levels too high, so such a compound's gap is typically 1 to 2 eV too narrow, and can close."], "caution": "Some of these results are doubtful; see the notes after them.", "structure": {"cell": {"a": 4.129, "b": 17.732, "c": 12.926}, "sites": [["K", "4a", 0, 0.1075, 0], ["K", "4a", 0, 0.1294, 0.3807], ["Ag", "4a", 0, 0.4803, 0.2265], ["Ca", "4a", 0, 0.2079, 0.6746], ["Cl", "4a", 0, 0.0588, 0.6258], ["Cl", "4a", 0, 0.283, 0.0327], ["Cl", "4a", 0, 0.3053, 0.315], ["Cl", "4a", 0, 0.3604, 0.6863], ["Cl", "4a", 0, 0.4963, 0.915]], "relaxed_in": "r²SCAN+rVV10", "before_relaxation": {"source": "a calculated one from the Alexandria database", "space_group": "Cmc2_1", "cell": {"a": 4.208, "b": 18.226, "c": 13.552}, "sites": [["K", "4a", 0, 0.0993, 0], ["K", "4a", 0, 0.1294, 0.3608], ["Ag", "4a", 0, 0.4594, 0.2224], ["Ca", "4a", 0, 0.2135, 0.6517], ["Cl", "4a", 0, 0.0636, 0.6163], ["Cl", "4a", 0, 0.2778, 0.0149], ["Cl", "4a", 0, 0.3, 0.2848], ["Cl", "4a", 0, 0.3616, 0.6718], ["Cl", "4a", 0, 0.4974, 0.8967]]}}, "values": {"formation_energy_eV_per_atom": -2.111, "energy_above_hull_meV_per_atom": 11, "cohesive_energy_eV_per_atom": 3.64, "band_gap_eV": 3.6, "gap_is_direct": true, "least_direct_gap_eV": 3.6, "density_g_per_cm3": 2.83, "volume_Å3_per_atom": 26.29, "magnetic_order": "none", "dimensions_of_bonding": 3, "is_polar": true, "nearest_neighbours_Å": {"Ag–Cl": 2.47, "Ca–Cl": 2.71, "K–Cl": 3.06}, "neighbours": {"K1": "8 Cl at 3.06 to 3.52 Å", "K2": "8 Cl at 3.07 to 3.41 Å", "Ag": "5 Cl (3 at 2.47 to 2.54, 1 at 2.87 and 1 at 3.31 Å) [distorted AgCl₅ trigonal bipyramid]", "Ca": "6 Cl at 2.71 to 2.77 Å [CaCl₆ octahedron, angles 83 to 97°]", "Cl1": "2 Ag at 2.54 Å, 1 Ca at 2.72 Å and 2 K at 3.37 and 3.41 Å", "Cl2": "2 Ca at 2.77 Å (97° apart) and 3 K (1 at 3.14 and 2 at 3.25 Å)", "Cl3": "2 Ca at 2.76 Å (97° apart), 3 K (1 at 3.23 and 2 at 3.52 Å) and 1 Ag at 3.31 Å", "Cl4": "1 Ca at 2.71 Å, 1 Ag at 2.87 Å and 4 K (2 at 3.22 and 2 at 3.26 Å)", "Cl5": "1 Ag at 2.47 Å and 4 K (2 at 3.06 and 2 at 3.07 Å)"}, "shortest_distances_of_other_pairs_Å": {"K–Ag": 3.9, "Ag–Ca": 3.98}, "lowest_mixture_of_other_formulas": [{"formula": "KCaCl3", "space_group": "Cmcm", "share_of_atoms": 0.556, "formation_energy_eV_per_atom": -2.634, "structure_is_by_analogy": true}, {"formula": "AgCl", "space_group": "Fm-3m", "share_of_atoms": 0.222, "formation_energy_eV_per_atom": -0.673, "structure_is_from": "the Materials Project"}, {"formula": "KCl", "space_group": "Fm-3m", "share_of_atoms": 0.222, "formation_energy_eV_per_atom": -2.288, "structure_is_from": "the Materials Project"}], "energy_above_that_mixture_meV_per_atom": 11}, "notes_on_the_results": {"notes": ["DFT reaches this structure both by itself and after a learned potential has taken the relaxation's first steps. No distortion of lower symmetry was looked for, except any that an order of spins or orbitals brings, so the crystal may be unstable against one.", "The crystal's relaxation moved far from the starting structure.", "Through its 5 Cl, Ag shares edges with 2 Ca, and corners with 2 Ag (Ag–Cl–Ag 109°) and 1 Ca. Through its 6 Cl, Ca shares edges with 2 Ag and 2 Ca, and a corner with 1 Ag. That count leaves out K.", "No moments survive from a start with parallel spins.", "The band gap is direct, at Γ."], "on_the_method": {"known_error": "On compounds with a large volume per atom in our tests, it missed measured formation enthalpies by 0.06 eV per atom and volumes by 1.7% on average. Its competing phases and elements may have used any of our builds. Put on one zero, their energies agreed within 0.13 meV per atom in nine of ten, but about one magnetic run in fifty ended in another state."}}, "run_times": {"relaxation_and_ground_state": ["The learned potential PET-MAD, first guess at the structure, which DFT may not use (18 atoms): 13 s on 4 vCPUs (AMD EPYC).", "r²SCAN+rVV10 single point, 2 runs (18 atoms, 20 k-points, spin-polarised): 34 to 35 s each on 4 vCPUs (Intel Xeon).", "r²SCAN+rVV10 single point (18 atoms, 120 k-points): 7 s on 16 vCPUs (AMD EPYC).", "r²SCAN+rVV10 relaxation, 2 runs (18 atoms, 20 k-points, 6 steps): 7 to 20 s each on 16 vCPUs.", "r²SCAN+rVV10 single point with band energies (18 atoms, 24 k-points, bands at 48 k-points): 9 s on 16 vCPUs (AMD EPYC).", "r²SCAN+rVV10 single point with band energies (18 atoms, 24 k-points, bands at 4 k-points): 41 s on 4 vCPUs (Intel Xeon).", "Together these used 20 vCPU-minutes."]}}